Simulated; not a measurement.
{"formula": "CsTl", "space_group": "Fddd", "property": "spin–orbit splittings at the band edges", "method": {"name": "r²SCAN with spin–orbit coupling", "program": "dft", "known_error": "In our tests on 11 semiconductors with no atom heavier than tellurium, r²SCAN's split-off energies were typically 5% under the measured ones (in Carrier and Wei, arXiv:cond-mat/0403409), while its gaps are usually too narrow, and its spin splittings have had only one test against measurement (Sakano et al., arXiv:1205.3005)."}, "notes": ["The bands, and so the gap, were made self-consistent with spin–orbit coupling, with no atom moved.", "The crystal has an inversion, which with time reversal keeps every level twofold, so no band's spins are split.", "Coordinates of k are in the reciprocal axes of the conventional cell."], "caution": "The crystal's structure or ground state is in some doubt; see the notes after the results.", "structure": {"origin_choice": 2, "cell": {"a": 9.43, "b": 15.169, "c": 32.697}, "sites": [["Cs", "16f", 0.125, 0.2538, 0.125], ["Cs", "16g", 0.125, 0.125, 0.2749], ["Cs", "16g", 0.125, 0.125, 0.466], ["Tl", "16f", 0.125, 0.5027, 0.125], ["Tl", "32h", 0.0596, 0.3719, 0.9283]], "relaxed_in": "r²SCAN", "starting_structure": "a calculated one from the Open Quantum Materials Database"}, "values": {"r²SCAN_gap_without_the_coupling_eV": 0.46, "r²SCAN_gap_with_the_coupling_eV": 0.41, "valence_top_at": "near k = (0.58, 0, 0)", "conduction_bottom_at": "near k = (0, 1, 0.92)", "valence_spin_splitting_meV": 0, "valence_spin_splitting_coefficient_α_eV_Å": 0, "conduction_spin_splitting_meV": 0, "conduction_spin_splitting_coefficient_α_eV_Å": 0}, "ground_state": {"method": "r²SCAN", "program": "dft", "energy_above_hull_meV_per_atom": 0, "magnetic_order": "none"}, "notes_on_the_results": {"notes": ["Without the coupling, neither edge is a threefold level that lies clear of the other bands, so no split-off energy is given.", "The remaining notes are on the crystal's structure and ground state.", "The ground state's band edges weren't searched for again with spin–orbit coupling, so its gap with that may be too wide.", "In r²SCAN, a gap as narrow as this crystal's is often half the real one, or less."]}, "run_times": {"this_property": ["r²SCAN+SOC single point with band energies (24 atoms, 15 k-points, with a search for the band edges over many further k-points): 47 s on 16 vCPUs (AMD EPYC)."]}}